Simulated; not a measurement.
{"formula": "LiCrSnCl6", "space_group": "P-31c", "property": "orbital make-up of the electronic states", "method": {"name": "r²SCAN+U (U = 1 eV on Cr), with Löwdin's projections of the states", "program": "our DFT code", "known_error": "In our tests on eleven compounds of Cr to Ni, VASP's U, which acts on other orbitals than our DFT code's, gave the d states 1 to 9 points more of the valence edge, in one made the lowest empty state another band's, and moved the d states' centre up by up to 0.4 eV and the anion's p down by up to 0.6 in the five where those were compared, while another choice of orbitals often changes a share by 10 to 60% of itself."}, "notes": ["Our DFT code projects the states on free atoms' orbitals, made orthogonal by Löwdin's method, and our own script averages over energy, so counts and shares are approximate.", "A shell's centre is the mean energy of the middle 80% of its filled states, over all its element's atoms, and its marks are the means around their 10% and 90% points. Its count includes its share of the bonds, so a formally empty shell has one too.", "Energies are from the valence-band top, and states are counted down to −17 eV. A shell may have gaps between its marks, so its centre is a mean and needn't be a level. Weight in a distant band can pull a mark far out, and the centre too.", "The U lowers the filled states of the shell that it acts on and raises the empty ones, so these figures depend on its size.", "The shares of the highest filled and the lowest empty state are means over any states that are degenerate with them. Those within 0.3 eV can differ, since a flatter band nearby can outweigh that state.", "The rest of the states lies in shells that aren't named, such as most elements' outer s, or in no orbital, as between the atoms. Most metals' empty p shells aren't projected on, so their neighbours' counts and shares take in part of that weight.", "These states are calculated without spin–orbit coupling, which would split Sn 5p.", "The remaining notes are on the crystal's structure and ground state.", "In our tests on five chlorides and bromides, the gap in r²SCAN with a U was up to 1.5 eV too narrow.", "r²SCAN+U can choose the wrong magnetic order, or give one to a crystal that really has none."], "structure": {"cell": {"a": 6.373, "c": 12.058}, "sites": [["Li", "2c", "1/3", "2/3", 0.25], ["Cr", "2d", "2/3", "1/3", 0.25], ["Sn", "2b", 0, 0, 0], ["Cl", "12i", 0.02, 0.3729, 0.6371]], "relaxed_in": "r²SCAN+U (U = 1 eV on Cr)", "starting_structure": "a calculated one from the Alexandria database"}, "values": {"filled_shells": {"Cr 3d": {"electrons_per_atom": 4.4, "centre_eV": -2.94, "lower_mark_eV": -5.4, "upper_mark_eV": -1.2}, "Sn 5s": {"electrons_per_atom": 1.9, "centre_eV": -4.74, "lower_mark_eV": -7.3, "upper_mark_eV": -0.4}, "Sn 5p": {"electrons_per_atom": 1.2, "centre_eV": null, "lower_mark_eV": null, "upper_mark_eV": -2.2}, "Cl 3p": {"electrons_per_atom": 5.5, "centre_eV": -2.73, "lower_mark_eV": -4.4, "upper_mark_eV": -1.3}}, "shares_within_0.3_eV_of_the_valence_band_top_percent": {"Cl 3p": 64, "Sn 5s": 28, "Cr 3d": 5, "the rest": 3}, "shares_within_0.3_eV_of_the_conduction_band_bottom_percent": {"Cr 3d": 59, "Cl 3p": 28, "Sn 5p": 6, "Sn 5s": 1, "the rest": 7}, "shares_of_the_highest_filled_state_percent": {"Cl 3p": 67, "Sn 5s": 31, "the rest": 2}, "shares_of_the_lowest_empty_state_percent": {"Cr 3d": 59, "Cl 3p": 23, "Sn 5p": 10, "the rest": 8}}, "ground_state": {"method": "r²SCAN+U", "program": "our DFT code", "energy_above_hull_meV_per_atom": 35, "magnetic_order": "antiferromagnetic"}, "notes_on_the_results": {"notes": ["Part of Sn 5p lies far down, among the s bands, which pull its lower mark down to −15.0 eV, and can pull its centre too, which comes out at −5.25 eV, so neither is given as a value."]}, "run_times": {"this_property": ["Our DFT code, r²SCAN+U single point with density of states (36 atoms, 36 k-points, 225-point k-mesh for the density of states, spin-polarised): 8.1 min on 16 vCPUs (Intel Xeon)."]}}